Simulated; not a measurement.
{"formula": "Zr2NbPd9", "space_group": "P4/mmm", "property": "plasma frequency and Fermi velocity", "method": {"name": "r²SCAN", "program": "The DFT code and BoltzTraP2 26.3.1", "known_error": "In our tests on 28 metals, its plasma frequencies missed the measured ones by 13% in the median and were mostly too high, most of all in the magnets Fe and FeSn, at 1.7 and 2.6 times the measured."}, "notes": ["BoltzTraP2 interpolated the bands from 270 irreducible k-points. The sums over the Fermi surface are at 300 K, without spin–orbit coupling. The plasma frequency is Drude's, unscreened. All electrons are taken to have one mean free path λ, which isn't calculated. Correlations that make electrons heavier are left out.", "These are the figures of the magnetic order that is given, and can change much with that order.", "The remaining notes are on the crystal's structure and ground state.", "r²SCAN can give a metal moments that are too large, or that the real one lacks, and can choose the wrong order."], "caution": "The crystal's structure or ground state is in some doubt; see the notes after the results.", "values": {"plasma_frequency_eV": 2.52, "rms_fermi_velocity_1e5_m_per_s": 2.73, "resistivity_times_mean_free_path_1e-16_ohm_m2": 25.4, "lowest_plasma_frequency_eV": 1.89, "highest_plasma_frequency_eV": 2.78, "resistivity_times_mean_free_path_along_best_axis_1e-16_ohm_m2": 21.3, "resistivity_times_mean_free_path_along_worst_axis_1e-16_ohm_m2": 40.7, "spin_polarisation_of_current_percent": 25}, "structure": {"cell": {"a": 3.982, "c": 11.954}, "sites": [["Zr", "2g", 0, 0, 0.3318], ["Nb", "1a", 0, 0, 0], ["Pd", "1c", 0.5, 0.5, 0], ["Pd", "2e", 0, 0.5, 0.5], ["Pd", "2h", 0.5, 0.5, 0.3322], ["Pd", "4i", 0, 0.5, 0.1647]], "relaxed_in": "r²SCAN", "starting_structure": "a calculated one from the Alexandria database"}, "ground_state": {"method": "r²SCAN", "program": "dft", "energy_above_hull_meV_per_atom": 74, "magnetic_order": "ferromagnetic", "kind_of_order_is_decided_in_this_method": false}, "notes_on_the_results": {"notes": ["The plasma frequency is 2.78 eV in the ab plane and 1.89 along c, with a root mean square of 2.52.", "The resistivity times λ is 21.3 × 10⁻¹⁶ Ω m² in the ab plane and 40.7 along c, with a harmonic mean of 25.4.", "The mean plasma frequency is 1.99 eV for the majority spin and 1.55 eV for the minority spin, which add in squares. In these sums the two spins have 0.46 and 0.06 states per eV and atom, with root-mean-square velocities of 2.29 and 4.90 × 10⁵ m/s. With one relaxation time, the current's spin polarisation is 25%, in favour of the majority spin.", "The remaining notes are on the crystal's structure and ground state.", "The magnetic order is undecided, since the lowest states are too close to rank with confidence."]}, "run_times": {"this_property": ["r²SCAN single point with band energies, 5 runs (12 atoms, 486 k-points, spin-polarised): from 30 s (bands at 50 k-points) to 77 s (bands at 320 k-points) on 16 vCPUs (Intel Xeon), summing to 5.0 min.", "BoltzTraP2, band interpolation and Boltzmann transport, 3 runs (12 atoms): from 13 s (15 bands, 126 irreducible k-points) to 14 s (14 bands, 50 irreducible k-points) on 4 vCPUs (AMD EPYC), summing to 40 s.", "Together these used 83 vCPU-minutes."]}}